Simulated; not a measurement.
{"formula": "KNaZrF6", "space_group": "P-31c", "property": "relaxed structure and formation energy", "method": {"name": "r²SCAN", "program": "dft", "known_error": "On oxides and halides in our tests, it missed measured formation enthalpies by 0.07 eV per atom and volumes by 1% on average. Its competing phases and elements may have used any of our builds. Put on one zero, their energies agreed within 0.13 meV per atom in nine of ten, but about one magnetic run in fifty ended in another state."}, "notes": ["A learned potential took the relaxation's first steps, and DFT finished it. No distortion of lower symmetry was looked for, except any that an order of spins or orbitals brings, so the crystal may be unstable against one.", "The hull is built from a list of measured and predicted phases of these elements, in the same method. Most of those were relaxed by a learned potential and then loosely by DFT, which in a few left the potential's cell as it was.", "In our tests the cohesive energies of 22 transition metals missed by 0.4 eV per atom on average, and a compound carries its elements' errors in proportion.", "The formation energy is relative to bcc K, bcc Na, ω-Zr (lower in r²SCAN than its usual form) and F₂ molecules.", "Our list of phases has no other structure of this formula, so none was compared.", "The gap of a halide in r²SCAN is typically 25 to 35% too narrow, by our tests."], "values": {"formation_energy_eV_per_atom": -3.632, "energy_above_hull_meV_per_atom": 39, "cohesive_energy_eV_per_atom": 5.06, "band_gap_eV": 7.89, "gap_is_direct": false, "least_direct_gap_eV": 7.92, "density_g_per_cm3": 2.81, "volume_Å3_per_atom": 17.56, "magnetic_order": "none", "dimensions_of_bonding": 3, "is_polar": false, "nearest_neighbours_Å": {"Zr–F": 2.02, "Na–F": 2.29, "K–F": 2.68}, "neighbours": {"K": "6 F at 2.68 Å [KF₆ octahedron]", "Na": "6 F at 2.29 Å [NaF₆ octahedron, angles 72 to 98°]", "Zr": "6 F at 2.02 Å [ZrF₆ octahedron, angles 84 to 92°]", "F": "1 Zr at 2.02 Å, 1 Na at 2.29 Å and 1 K at 2.68 Å"}, "shortest_distances_of_other_pairs_Å": {"Na–Zr": 3.36}, "lowest_mixture_of_other_formulas": [{"formula": "Na5Zr2F13", "space_group": "C2/m", "share_of_atoms": 0.444, "formation_energy_eV_per_atom": -3.587, "structure_is_from": "the Materials Project"}, {"formula": "K2ZrF6", "space_group": "C2/c", "share_of_atoms": 0.4, "formation_energy_eV_per_atom": -3.696, "structure_is_from": "the Materials Project"}, {"formula": "KZrF5", "space_group": "P-1", "share_of_atoms": 0.156, "formation_energy_eV_per_atom": -3.844, "structure_is_from": "the Materials Project"}], "energy_above_that_mixture_meV_per_atom": 39}, "structure": {"cell": {"a": 5.818, "c": 10.78}, "sites": [["K", "2b", 0, 0, 0], ["Na", "2c", "1/3", "2/3", 0.25], ["Zr", "2d", "2/3", "1/3", 0.25], ["F", "12i", 0.0352, 0.3886, 0.6462]], "relaxed_in": "r²SCAN", "before_relaxation": {"source": "a calculated one from the Alexandria database", "space_group": "P-31c", "cell": {"a": 5.942, "c": 10.788}, "sites": [["K", "2b", 0, 0, 0], ["Na", "2c", "1/3", "2/3", 0.25], ["Zr", "2d", "2/3", "1/3", 0.25], ["F", "12i", 0.037, 0.3902, 0.645]]}}, "notes_on_the_results": {"notes": ["Through its 6 F, Na shares edges with 3 Zr. Through its 6 F, Zr shares edges with 3 Na. That count leaves out K.", "No moments survive from a start with parallel spins.", "The band gap is indirect, from M to Γ. The least direct gap lies at M."]}, "run_times": {"relaxation_and_ground_state": ["The learned potential PET-MAD, first guess at the structure, which DFT may not use (18 atoms): 12 s on 4 vCPUs (AMD EPYC).", "r²SCAN single point, 2 runs (18 atoms): 16 s (48 k-points, spin-polarised) and 17 s (150 k-points) on 4 vCPUs (Intel Xeon).", "r²SCAN relaxation (18 atoms, 48 k-points, 7 steps): 8 s on 16 vCPUs (Intel Xeon).", "r²SCAN single point with band energies, 2 runs (18 atoms, 48 k-points): 4 s (bands at 39 k-points) and 9 s (bands at 34 k-points) on 16 vCPUs.", "Together these used 8.6 vCPU-minutes."]}}